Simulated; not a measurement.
{"formula": "CeNiSi2", "space_group": "Cmcm", "property": "orbital make-up of the electronic states", "method": {"name": "r²SCAN, with Löwdin's projections of the states", "program": "our DFT code", "known_error": "In our tests on 61 crystals, our DFT code and VASP agreed within 0.05 eV on a centre and 1 point on a share nine times in ten, but another choice of orbitals often changes a share by 10 to 60% of itself, and typically moves a centre by 0.1 eV, or by 0.3 for an early metal's d and 0.7 for a metal's p."}, "notes": ["Our DFT code projects the states on free atoms' orbitals, made orthogonal by Löwdin's method, and our own script averages over energy, so counts and shares are approximate.", "A shell's centre is the mean energy of the middle 80% of its filled states, over all its element's atoms, and its marks are the means around their 10% and 90% points. Its count includes its share of the bonds, so a formally empty shell has one too.", "Energies are from the Fermi level, and states are counted down to −12 eV, or −17 for Ce 5d and Si 3p. A shell may have gaps between its marks, so its centre is a mean and needn't be a level. Weight in a distant band can pull a mark far out, and the centre too.", "Densities of states are of both spins, and are converged to about 5%, except beside narrow peaks and in dips. Those at the Fermi level are averaged over about 0.1 eV, so beside a steep edge they take in its tail.", "The rest of the states lies in shells that aren't named, such as most elements' outer s, or in no orbital, as between the atoms. Most metals' empty p shells aren't projected on, so their neighbours' counts and shares take in part of that weight.", "The d shell of Ce is wide enough to take in part of the neighbours' states, so its weight in the filled states and at the Fermi level can be too high.", "These states are calculated without spin–orbit coupling, which would split Ce 4f.", "The remaining notes are on the crystal's structure and ground state.", "r²SCAN leaves the 4f electron of trivalent Ce at the Fermi level, which can make an insulator a metal. A partly filled 4f shell has several states in r²SCAN, and a calculation can end in one that is up to 0.1 eV per atom above the lowest.", "r²SCAN can give a metal moments that are too large, or that the real one lacks, and can choose the wrong order."], "values": {"filled_shells": {"Ce 5d": {"electrons_per_atom": 2.6, "centre_eV": -2.86, "lower_mark_eV": -8.2, "upper_mark_eV": -0.5}, "Ce 4f": {"electrons_per_atom": 1.1, "centre_eV": -0.55, "lower_mark_eV": -2.6, "upper_mark_eV": 0.0}, "Ni 3d": {"electrons_per_atom": 8.8, "centre_eV": -2.62, "lower_mark_eV": -4.0, "upper_mark_eV": -1.4}, "Si 3p": {"electrons_per_atom": 2.8, "centre_eV": -3.39, "lower_mark_eV": -7.1, "upper_mark_eV": -1.0}}, "states_at_the_fermi_level_per_eV_per_atom": 0.94, "mean_states_per_eV_per_atom_in_ranges_from_the_fermi_level": {"−1.5 to 0 eV": 0.68, "−0.3 to 0 eV": 0.67, "0 to 0.3 eV": 0.83, "0 to 1.5 eV": 2.16}, "shares_at_the_fermi_level_percent": {"Ce 4f": 73, "Ce 5d": 9, "Si 3p": 8, "Ni 3d": 6, "the rest": 4}, "states_at_the_fermi_level_per_eV_per_atom_of_its_element": {"Ce 5d": 0.35, "Ce 4f": 2.73, "Ni 3d": 0.24, "Si 3p": 0.15}}, "structure": {"cell": {"a": 4.12, "b": 16.306, "c": 4.045}, "sites": [["Ce", "4c", 0, 0.1067, 0.25], ["Ni", "4c", 0, 0.3186, 0.25], ["Si", "4c", 0, 0.4596, 0.25], ["Si", "4c", 0, 0.7506, 0.25]], "relaxed_in": "r²SCAN", "starting_structure": "a calculated one from the Materials Project"}, "ground_state": {"method": "r²SCAN", "program": "our DFT code", "energy_above_hull_meV_per_atom": 0, "magnetic_order": "antiferromagnetic"}, "notes_on_the_results": {"notes": ["Within 1.5 eV of the Fermi level the density of states, per eV and atom and averaged over about 0.1 eV, is highest (4.45) at +1.15 eV. It stays above half of that from +0.83 to +1.33 eV. Within 1.5 eV of the Fermi level it is lowest (0.54) at −0.65 eV."]}, "run_times": {"this_property": ["Our DFT code, r²SCAN single point with density of states (16 atoms, 225 k-points, 1,152-point k-mesh for the density of states, spin-polarised): 3.2 min on 16 vCPUs (AMD EPYC)."]}}